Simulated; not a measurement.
{"formula": "As", "space_group": "Cmce", "property": "Bader charges", "method": {"name": "r²SCAN+rVV10, with Bader's analysis of the density", "program": "our DFT code", "known_error": "In our tests on over 100 crystals, our DFT code's and VASP's mean charges of an element differed by 0.01 e in the median, and by about 0.3 e at most, in perchlorates, where our DFT code's match a calculation with all the electrons."}, "notes": ["A Bader charge is not an oxidation state: in a salt it's usually smaller, and in an alloy it also counts how the atoms share the space.", "Our own script averages the atoms' charges, and gives any maximum of the density on a bond between two like atoms of a non-metal or metalloid to those atoms.", "Electrons between the atoms, as in an electride, count as an atom's unless the density has a maximum there."], "caution": "The crystal's structure or ground state is in some doubt; see the notes after the results.", "values": {"mean_charges_e": {"As": 0.0}, "mean_basin_volumes_Å3": {"As": 23.5}}, "structure": {"cell": {"a": 3.653, "b": 11.129, "c": 4.632}, "sites": [["As", "8f", 0, 0.1073, 0.0699]], "relaxed_in": "r²SCAN+rVV10", "starting_structure": "a measured one from the Crystallography Open Database"}, "ground_state": {"method": "r²SCAN+rVV10", "program": "our DFT code", "energy_above_hull_meV_per_atom": 0, "magnetic_order": "none"}, "notes_on_the_results": {"notes": ["The remaining notes are on the crystal's structure and ground state.", "The ground state's bands, in r²SCAN+rVV10, touch or overlap only slightly, and that functional can close a real gap."]}, "run_times": {"this_property": ["Our DFT code, r²SCAN+rVV10 single point with Bader charges (4 atoms, 2,160 k-points): 10 s on 16 vCPUs (AMD EPYC)."]}}